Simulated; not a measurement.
{"material": "amorphous Fe₈₀B₈Si₇P₅", "nominal_atomic_percent": {"B": 8.0, "Fe": 80.0, "P": 5.0, "Si": 7.0}, "how_its_cells_were_made": "The learned potential PET-OMat-S 1.0 cooled 4 melts of about 100 atoms (starting temperature 2300 to 2700 K) at 64 to 74 K/ps, with its pressure corrected to DFT's, to 45% of their starting temperature, and then to 300 K in a few ps. VASP, in r²SCAN at one k-point, with collinear spin from a ferromagnetic start, then relaxed each glass's atoms and volume at 0 K. So fast a quench leaves more disorder than a real glass has, and the composition may really crystallise or unmix.", "cell": "Number 3 of 4. One cell's values scatter about the glass's.", "atoms_in_the_cell": {"B": 7, "Fe": 78, "P": 5, "Si": 7}, "structure": {"method": "A learned potential's quench, relaxed in r²SCAN by VASP.", "cubic_cell_side_angstrom": 10.351, "positions_angstrom": {"B": [[5.43, 9.42, 8.7], [5.09, 3.32, 4.78], [2.63, 4.19, 2.86], [7.29, 0.34, 2.38], [0.28, 6.09, 3.25], [3.07, 9.1, 7.35], [1.1, 6.17, 7.14]], "Fe": [[7.69, 7.34, 0.25], [6.81, 10.04, 10.31], [5.06, 4.76, 6.42], [5.47, 1.06, 1.57], [2.25, 7.54, 6.03], [2.72, 3.42, 9.28], [2.08, 7.56, 8.57], [8.44, 3.13, 5.35], [0.85, 7.57, 2.06], [7.73, 4.53, 10.31], [8.91, 7.61, 2.78], [4.91, 1.16, 9.32], [0.58, 5.4, 9.04], [5.54, 9.91, 3.61], [1.4, 5.26, 1.22], [3.04, 5.38, 7.41], [2.79, 0.94, 0.25], [3.8, 4.81, 1.21], [9.45, 5.34, 6.57], [6.75, 4.59, 4.65], [1.06, 5.39, 5.2], [2.3, 1.38, 5.69], [7.32, 0.8, 5.42], [6.07, 2.47, 6.61], [8.34, 3.81, 2.7], [8.99, 9.86, 6.98], [4.24, 9.39, 1.29], [10.1, 7.7, 7.55], [1.15, 9.6, 6.9], [2.47, 1.03, 8.1], [7.36, 4.28, 7.52], [8.98, 9.65, 1.26], [6.26, 8.98, 5.88], [10.08, 0.58, 5.17], [8.63, 6.18, 8.74], [9.87, 3.4, 0.71], [0.37, 3.02, 5.24], [0.3, 7.75, 4.61], [4.59, 1.33, 4.98], [6.1, 6.04, 8.62], [4.55, 7.63, 7.46], [4.58, 0.23, 7.15], [6.59, 2.2, 3.6], [7.91, 1.89, 1.14], [2.97, 0.44, 2.84], [4.01, 2.58, 2.97], [0.48, 4.06, 3.1], [0.06, 7.53, 10.21], [3.46, 9.36, 9.33], [6.92, 0.31, 7.98], [3.79, 9.32, 5.32], [5.31, 7.88, 10.07], [6.67, 7.35, 4.08], [8.88, 5.65, 4.24], [8.21, 9.56, 3.94], [0.68, 9.93, 9.22], [4.78, 7.14, 2.4], [2.0, 2.84, 1.42], [4.71, 4.94, 3.52], [2.86, 8.41, 3.26], [6.84, 6.4, 6.35], [9.45, 3.51, 8.59], [7.02, 8.18, 8.09], [2.95, 3.84, 5.02], [2.48, 6.11, 3.39], [9.42, 5.7, 1.4], [9.06, 1.05, 9.42], [0.24, 1.6, 7.34], [7.11, 5.85, 2.3], [9.05, 1.5, 3.19], [6.69, 8.67, 1.98], [0.34, 1.05, 1.27], [5.12, 3.89, 9.0], [4.45, 6.84, 5.07], [0.32, 9.73, 3.0], [7.06, 2.43, 9.26], [6.1, 3.58, 1.54], [2.91, 7.33, 0.83]], "P": [[4.21, 2.69, 0.57], [2.78, 5.67, 9.69], [1.66, 9.66, 4.74], [8.34, 1.9, 7.28], [5.75, 5.72, 0.47]], "Si": [[8.81, 9.03, 9.25], [1.73, 9.37, 0.97], [8.51, 7.83, 5.67], [1.2, 1.81, 3.46], [3.77, 2.75, 7.14], [1.25, 3.87, 7.2], [0.87, 2.06, 9.58]]}}, "density": {"method": "The volume that VASP's r²SCAN gave after the learned potential's quench.", "known_error": "Against 31 measured amorphous metals it was 3% high on average, and its root-mean-square error in a change was 9%.", "g_per_cm3": 7.16}}